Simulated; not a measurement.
{"formula": "Sr2Pt4ZnAl3", "space_group": "P-4m2", "property": "relaxed structure and formation energy", "method": {"name": "r²SCAN", "program": "our DFT code", "known_error": "On alloys and other crystals with few anions or none in our tests, it missed measured formation enthalpies by 0.05 eV per atom and volumes by 1.5% on average. Its competing phases and elements may have used one too. Put on one zero, their energies agreed within 0.13 meV per atom in nine of ten, but about one magnetic run in fifty ended in another state."}, "notes": ["A learned potential took the relaxation's first steps, and DFT finished it. No distortion of lower symmetry was looked for, except any that an order of spins or orbitals brings, so the crystal may be unstable against one.", "The values with spin–orbit coupling rest on a further run, with no atom moved. All the others leave it out. In our tests on six compounds, our DFT code and VASP differed by 0.01 eV per atom on average in the coupling's effect on the formation energy.", "The hull is built from a list of measured and predicted phases of these elements, in the same method. Most of those were relaxed by a learned potential and then loosely by DFT, which in a few left the potential's cell as it was.", "In our tests the cohesive energies of 22 transition metals missed by 0.4 eV per atom on average, and a compound carries its elements' errors in proportion.", "The states at the Fermi level are averaged over about 0.1 eV.", "A label such as Pt1 counts that element's sites, in the structure's order.", "Our list of phases has no other structure of this formula, so none was compared."], "values": {"formation_energy_eV_per_atom": -0.996, "energy_above_hull_meV_per_atom": 1, "cohesive_energy_eV_per_atom": 4.85, "band_gap_eV": 0.0, "states_at_fermi_level_per_eV_per_atom": 0.4, "unenhanced_sommerfeld_coefficient_mJ_per_K2_per_mol_of_atoms": 0.94, "density_g_per_cm3": 9.3, "volume_Å3_per_atom": 19.67, "magnetic_order": "none", "formation_energy_with_spin_orbit_eV_per_atom": -0.967, "band_gap_with_spin_orbit_eV": 0.0, "states_at_fermi_level_with_spin_orbit_per_eV_per_atom": 0.43, "dimensions_of_bonding": 3, "is_polar": false, "nearest_neighbours_Å": {"Pt–Al": 2.52, "Pt–Zn": 2.57, "Sr–Pt": 3.34}, "neighbours": {"Sr": "8 Pt (4 at 3.34 and 4 at 3.35 Å), 2 Zn at 3.37 Å and 6 Al (2 at 3.37 and 4 at 3.38 Å)", "Pt1 and Pt2": "4 Al at 2.52 Å, 4 Pt at 3.12 Å and 4 Sr at 3.34 Å", "Pt3": "3 Al (1 at 2.52 and 2 at 2.57 Å), 2 Zn at 2.57 Å and 4 Sr at 3.35 Å", "Zn": "4 Pt at 2.57 Å, 4 Al at 3.12 Å and 4 Sr at 3.37 Å", "Al1": "4 Pt at 2.57 Å, 4 Zn at 3.12 Å and 4 Sr at 3.37 Å", "Al2": "5 Pt at 2.52 Å and 4 Sr at 3.38 Å"}, "shortest_distances_of_other_pairs_Å": {"Al–Al": 3.95}, "lowest_mixture_of_other_formulas": [{"formula": "SrPt2Al2", "space_group": "I4/mmm", "share_of_atoms": 0.583, "formation_energy_eV_per_atom": -1.071, "structure_is_from": "OQMD"}, {"formula": "SrPt3Al2", "space_group": "P6/mmm", "share_of_atoms": 0.2, "formation_energy_eV_per_atom": -1.106}, {"formula": "SrPt2Zn4", "space_group": "P4_2/mnm", "share_of_atoms": 0.117, "formation_energy_eV_per_atom": -0.633, "structure_is_by_analogy": true}, {"formula": "SrPtZn", "space_group": "P6_3/mmc", "share_of_atoms": 0.1, "formation_energy_eV_per_atom": -0.778, "structure_is_from": "Alexandria"}], "energy_above_that_mixture_meV_per_atom": 1}, "structure": {"cell": {"a": 4.414, "c": 10.097}, "sites": [["Sr", "2g", 0, 0.5, 0.2483], ["Pt", "1a", 0, 0, 0], ["Pt", "1b", 0.5, 0.5, 0], ["Pt", "2g", 0, 0.5, 0.6308], ["Zn", "1c", 0.5, 0.5, 0.5], ["Al", "1d", 0, 0, 0.5], ["Al", "2g", 0, 0.5, 0.8802]], "relaxed_in": "r²SCAN", "before_relaxation": {"source": "a calculated one from the Alexandria database", "space_group": "P-4m2", "cell": {"a": 4.438, "c": 10.19}, "sites": [["Sr", "2g", 0, 0.5, 0.2475], ["Pt", "1a", 0, 0, 0], ["Pt", "1b", 0.5, 0.5, 0], ["Pt", "2g", 0, 0.5, 0.6321], ["Zn", "1c", 0.5, 0.5, 0.5], ["Al", "1d", 0, 0, 0.5], ["Al", "2g", 0, 0.5, 0.8797]]}}, "notes_on_the_results": {"notes": ["The formation energy is relative to fcc Sr (ferromagnetic in r²SCAN, unlike the real metal; the moments lower it by about 8 meV per atom), fcc Pt, hcp Zn and fcc Al.", "No lower state came from starting with parallel or opposed spins."]}, "run_times": {"relaxation_and_ground_state": ["The learned potential PET-MAD, first guess at the structure, which DFT may not use (10 atoms): 11 s on 4 vCPUs (Intel Xeon).", "Our DFT code, r²SCAN single point, 9 runs (10 atoms): from 13 s (192 k-points, light settings) to 40 s (192 k-points, spin-polarised, light settings) on 4 vCPUs (AMD EPYC), summing to 4.0 min.", "Our DFT code, r²SCAN single point, 3 runs (20 atoms, spin-polarised, light settings): from 22 s (96 k-points) to 37 s (128 k-points) on 16 vCPUs (AMD EPYC), summing to 84 s.", "Our DFT code, r²SCAN relaxation (10 atoms, 196 k-points, 5 steps): 17 s on 16 vCPUs (AMD EPYC).", "Our DFT code, r²SCAN single point with band energies (10 atoms, 256 k-points, bands at 115 k-points): 17 s on 16 vCPUs (AMD EPYC).", "Our DFT code, r²SCAN single point with density of states (10 atoms, 147 k-points, 1,176-point k-mesh for the density of states): 14 s on 16 vCPUs (AMD EPYC).", "Our DFT code, r²SCAN+SOC single point with density of states (10 atoms, 147 k-points, 1,176-point k-mesh for the density of states): 56 s on 16 vCPUs (AMD EPYC).", "Together these used 67 vCPU-minutes."]}}